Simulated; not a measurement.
{"formula": "Y7OsBr12", "space_group": "R-3", "property": "band gap", "method": {"name": "HSE06, without phonons or spin–orbit coupling", "program": "The DFT code, with its own PAW data", "known_error": "We have no test on such magnets, and in our tests on 44 magnetic insulators of 3d metals HSE06 missed the measured gap by 0.7 eV on average."}, "notes": ["In our tests on eight semiconductors of Ru or Ir, HSE06's gaps were 0.3 eV wider than measured on average, and r²SCAN's were the nearer in six.", "HSE06 with spin–orbit coupling isn't set up here for magnets.", "Spin–orbit coupling, which is left out, may change this gap.", "The remaining notes are on the crystal's structure and ground state.", "Without a U, r²SCAN+rVV10 can turn an insulating oxide or halide with moments into a metal.", "r²SCAN+rVV10 can give a metal moments that are too large, or that the real one lacks, and can choose the wrong order."], "values": {"band_gap_eV": 0.14, "gap_type": null, "least_direct_gap_eV": null, "band_gap_with_spin_orbit_eV": null}, "structure": {"cell": {"a": 14.597, "c": 9.994}, "sites": [["Y", "3a", 0, 0, 0], ["Y", "18f", 0.0455, 0.1668, 0.3476], ["Os", "3b", 0, 0, 0.5], ["Br", "18f", 0.0203, 0.588, 0.1608], ["Br", "18f", 0.05, 0.1812, 0.8457]], "relaxed_in": "r²SCAN+rVV10", "starting_structure": "a guess, made by putting other elements into another crystal's structure, and relaxing or resizing it with learned potentials"}, "ground_state": {"method": "r²SCAN+rVV10", "program": "dft", "energy_above_hull_meV_per_atom": 7, "band_gap_eV": 0.0, "band_gap_with_spin_orbit_eV": 0.0, "magnetic_order": "ferromagnetic"}, "notes_on_the_results": {"notes": ["By itself the majority spin has a gap of 0.54 eV, and the minority spin one of 0.14.", "The band edges were sought over the whole zone, but the least direct gap wasn't.", "HSE06's state is the lowest that the DFT code found in a search among other orbitals, spin states and valences, in the ground state's cell and magnetic order.", "It lies 2.4 meV per atom below the state that HSE06 reaches without a search, which has no gap.", "Its electrons have less symmetry than the structure, which wasn't relaxed in that state.", "A distortion would probably widen the gap.", "The search can miss a lower state, and doesn't try orders of the charges or orbitals that need a larger cell.", "The gap is from a k-mesh of 27 points, and changes by under 1% on one of 64."]}, "run_times": {"this_property": ["HSE06 single point (20 atoms, 3×3×3 k-mesh, spin-polarised): 24 s on 16 vCPUs (Intel Xeon).", "HSE06 search for a lower state of the electrons (20 atoms, 3×3×3 k-mesh, spin-polarised): 15 min on 16 vCPUs (Intel Xeon).", "HSE06 single point with a search for the band edges (20 atoms, 3×3×3 k-mesh, spin-polarised): 51 s on 16 vCPUs (Intel Xeon).", "HSE06 single point with a search for the band edges, on a denser k-mesh (20 atoms, 4×4×4 k-mesh, spin-polarised): 5.5 min on 16 vCPUs (Intel Xeon).", "Together these used 5.8 vCPU-hours."]}}